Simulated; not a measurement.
{"formula": "C4H12Cl3CuN2", "space_group": "C2/c", "property": "Bader charges", "method": {"name": "r²SCAN+rVV10, with Bader's analysis of the density", "program": "our DFT code", "known_error": "In our tests on over 100 crystals, our DFT code's and VASP's mean charges of an element differed by 0.01 e in the median, and by about 0.3 e at most, in perchlorates, where our DFT code's match a calculation with all the electrons."}, "notes": ["Sites are numbered by element in the order of the structure's list, and are given only where an element's atoms differ by 0.05 e or more.", "A Bader charge is not an oxidation state: in a salt it's usually smaller, and in an alloy it also counts how the atoms share the space.", "Our own script averages the atoms' charges, and gives any maximum of the density on a bond between two like atoms of a non-metal or metalloid to those atoms.", "The remaining notes are on the crystal's structure and ground state.", "r²SCAN binds monovalent Cu in halides too weakly against divalent Cu and the metal, by 0.3 to 0.5 eV for each Cu atom in our tests against measurement. So it makes the real CuCl, CuBr and CuI unstable, and halides with less Cu too stable.", "r²SCAN+rVV10 puts Cu's and Ag's filled d levels too high, so such a compound's gap is typically 0.6 to 1.1 eV too narrow, and can close."], "values": {"mean_charges_e": {"N": -1.11, "H": 0.23, "Cu": 0.57, "C": 0.27, "Cl": -0.72}, "charges_of_unlike_sites_e": {"H1": 0.09, "H2": 0.1, "H3": 0.48, "H4": 0.08, "H5": 0.11, "H6": 0.48}, "mean_basin_volumes_Å3": {"N": 10.2, "H": 4.6, "Cu": 16.6, "C": 7.7, "Cl": 31.1}}, "structure": {"cell": {"a": 10.824, "b": 6.694, "c": 12.05, "beta": 95.72}, "sites": [["N", "8f", 0.1934, 0.193, 0.3922], ["H", "8f", 0.0735, 0.1991, 0.518], ["H", "8f", 0.1174, 0.0442, 0.9767], ["H", "8f", 0.1211, 0.1963, 0.3298], ["H", "8f", 0.1686, 0.4936, 0.4325], ["H", "8f", 0.2196, 0.0506, 0.6643], ["H", "8f", 0.2609, 0.098, 0.3656], ["Cu", "4e", 0, 0.5642, 0.25], ["C", "8f", 0.1503, 0.1068, 0.4957], ["C", "8f", 0.2449, 0.3979, 0.412], ["Cl", "4e", 0, 0.8878, 0.25], ["Cl", "8f", 0.1056, 0.3666, 0.1405]], "relaxed_in": "r²SCAN+rVV10", "starting_structure": "a measured one from the Crystallography Open Database"}, "ground_state": {"method": "r²SCAN+rVV10", "program": "our DFT code", "energy_above_hull_meV_per_atom": 105, "magnetic_order": "none"}, "run_times": {"this_property": ["Our DFT code, r²SCAN+rVV10 single point with Bader charges (44 atoms, 96 k-points): 22 s on 16 vCPUs (AMD EPYC)."]}}